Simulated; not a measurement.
{"material": "amorphous SiO₂/largely crystalline HfO₂ with an oxide layer of Ta, at 10.9×10¹⁴ cations/cm²", "family": "thinner and thicker dipole layers between amorphous silica and largely crystalline hafnia", "design": {"dopant": "Ta", "codopant": null, "share": 50, "cations": 12}, "added_cations_1e14_per_cm2": {"Ta": 10.88}, "method": "Learned potentials made this structure. NEP89 quenched the two films, and PET-MAD relaxed them, and then, with every mass set to 25 u, melted the middle of the stack at 5000 K, held it at 3200 K for 4.5 ps, cooled it to 1400 K in 9 ps and then to 100 K, and relaxed it. r²SCAN at 500 eV (PAW, Γ point, dipole correction) then relaxed it for up to 12 steps, towards 0.12 eV/Å. Atoms tagged 0 stayed where the potentials put them, and those tagged 2 moved as one body. The undoped stacks' and crystalline oxides' values were calculated beforehand in the DFT code, with the same PAW files. A threshold shift is the vacuum step of a blank, which is the same stack with a layer of HfO₂, less this stack's. The blank's layer has as many cations as this one. What HSE06 adds to the blank is taken from a blank with eight. No cell was tested for whether bonds still join the silica to the hafnia.", "check_against_measurements": "At this dose the method failed its check. With La, Al and Y, mean shifts from the blank were 0.37 V off, where predicting no shift gives 0.29, though the three came out in the measured order. From the stack with no layer, which wasn't the check's zero, they were 0.20 V off. The measured values were interpolated or scaled from other doses, and the other elements and quantities are unchecked at this one. Measured with Ta alone, in other stacks: about +0.1 V from a cap of unknown dose (Sato et al., VLSI Symposium 2008).", "limits": "There is no silicon channel, gate metal or fixed charge, and the layer was put at the interface by hand. The potentials have no explicit long-range electrostatics. PET-MAD's energies favour large dipoles more than r²SCAN's do, so it probably exaggerates differences between layers. The slab's free faces can set its gap. The melt's height is fixed by an assumed volume for each oxide, which the added thickness mostly repeats.", "note": "This is one small glass. Its step scatters from glass to glass by 0.6 to 1.2 V, depending on the layer, so only the mean of many is a prediction. A state's shares are as the DFT code divides it among the atoms, and another division would give other shares.", "zero_of_the_shifts": "The blank only adds HfO₂ to HfO₂, which should shift nothing, yet its vacuum step lies 0.41 ± 0.05 V from that of the stack with no layer, for an unknown cause. So the zero of these shifts is unsure by about that much, and those from the blank were mostly more negative than the measured ones. This layer's mean shift is negative from the blank and positive from the stack with no layer, so the calculation doesn't show which way it moves a threshold.", "threshold_shift_of_all_cells_V": {"mean": -0.365, "standard_error": 0.061, "cells": 128, "mean_from_the_stack_with_no_layer": 0.045}, "r2SCAN": {"vacuum_step_hafnia_less_silica_eV": -1.449, "slab_gap_eV": 3.675, "highest_filled_state_shares": {"Si": 0.0, "O": 0.95, "Hf": 0.04, "Ta": 0.02}, "lowest_empty_state_shares": {"Si": 0.01, "O": 0.34, "Hf": 0.01, "Ta": 0.64}, "threshold_shift_V": -0.666, "largest_force_left_eV_per_angstrom": 0.113, "dopants": {"Ta": {"effective_coordination_number": 5.09, "oxygen_bond_angstrom": 1.95, "share_of_its_oxygens_on_Si": 0.23, "share_of_its_oxygens_on_Hf": 0.47}}, "Si_O_Si_bridges": 43, "oxygens_on_one_Si": 10, "O_O_bonds": 0}, "structure_from_the_learned_potentials": {"cell_angstrom": [10.5, 10.5, 31.0], "elements": "Si O Si O Si O Si Si O O O Si O Si O O O Si O O O O Si O Si O O O O Si O O O O O O Si Si Si Si Si O O O O O Si O O O O O O O O O Si O O O Si Si O O O Si O Si O O Si Si O O Hf Hf O O Hf O Hf O O O O Hf Hf O Hf O Hf O O Hf O O O O O Hf O Hf O O O O Hf O O O O Hf O O Hf O O Hf Hf O O Hf O Hf Hf O Hf O O O Hf O O O Hf O O O O O O Hf Hf O O Ta Ta O O Ta O O O Ta O O O O O O O O O O O O O O O O O Ta O Ta Ta Ta Ta Ta O O O O O Ta Ta O", "tags": "010100001111110111111101100110010010111010000111100000100001010011010010121221122121122112221112211121211111221211112211122212121221221222121222111111111111111111111111111111111111111111", "positions_angstrom": [[3.743, 9.258, 7.109], [4.353, 3.81, 11.062], [0.996, 9.025, 6.267], [3.553, 1.515, 10.274], [5.669, 6.847, 7.275], [3.729, 0.395, 7.322], [1.188, 6.043, 5.948], [9.689, 3.949, 5.717], [8.696, 9.217, 12.608], [1.958, 9.977, 10.216], [8.817, 4.295, 12.944], [10.055, 1.368, 9.595], [1.09, 7.695, 10.084], [1.584, 4.415, 10.642], [6.398, 7.084, 8.7], [7.624, 6.732, 12.876], [5.462, 1.935, 12.882], [7.605, 5.224, 12.267], [0.188, 4.624, 9.818], [1.992, 0.138, 17.065], [6.282, 4.416, 12.682], [2.208, 0.939, 12.41], [3.985, 4.706, 6.069], [7.312, 0.367, 10.898], [3.025, 10.428, 15.814], [5.349, 4.508, 5.144], [6.988, 3.467, 6.977], [8.874, 2.379, 10.047], [2.344, 9.327, 14.85], [10.188, 5.199, 8.382], [9.614, 4.097, 7.344], [9.816, 0.116, 10.662], [8.946, 6.193, 8.667], [3.477, 3.138, 6.308], [1.9, 5.794, 11.431], [4.702, 2.614, 8.39], [5.606, 3.198, 11.867], [8.549, 7.741, 11.988], [3.865, 3.002, 9.73], [4.295, 1.884, 7.005], [7.404, 1.671, 9.931], [2.595, 9.152, 5.96], [4.532, 5.652, 7.32], [8.241, 4.316, 5.011], [0.747, 9.041, 7.878], [2.58, 3.948, 9.433], [0.962, 7.09, 11.578], [7.956, 7.939, 10.491], [9.881, 6.837, 11.802], [8.18, 1.117, 5.973], [0.695, 7.567, 5.601], [9.844, 1.242, 7.982], [0.072, 10.287, 5.779], [0.232, 5.026, 5.13], [1.028, 1.846, 10.022], [2.716, 5.594, 5.544], [6.854, 4.629, 5.826], [5.634, 1.477, 6.193], [7.288, 1.22, 8.384], [6.427, 2.752, 10.546], [9.772, 1.103, 6.331], [8.635, 0.136, 11.82], [5.046, 8.304, 6.772], [3.22, 8.6, 8.502], [7.54, 5.386, 10.645], [7.691, 6.626, 9.579], [6.85, 6.189, 6.336], [1.744, 8.813, 9.152], [0.929, 5.877, 7.559], [10.278, 2.436, 5.533], [2.16, 0.93, 10.8], [7.044, 1.832, 6.888], [6.715, 1.17, 22.08], [2.971, 3.118, 23.976], [5.717, 1.15, 19.969], [1.722, 6.61, 25.562], [5.826, 4.865, 25.986], [4.205, 1.6, 18.722], [2.848, 10.216, 21.827], [0.576, 4.861, 25.989], [1.723, 3.112, 25.562], [9.606, 3.386, 15.823], [8.221, 3.112, 23.977], [3.963, 1.492, 22.361], [3.353, 8.658, 19.127], [9.634, 8.36, 24.458], [6.973, 3.113, 25.563], [3.521, 3.857, 19.966], [2.861, 3.185, 21.876], [0.578, 8.361, 25.983], [4.385, 8.364, 24.458], [5.5, 10.114, 24.173], [4.163, 4.815, 22.322], [5.401, 4.996, 20.53], [1.598, 4.802, 21.923], [0.578, 1.363, 25.985], [8.22, 6.616, 23.976], [1.586, 8.505, 22.143], [0.329, 2.139, 13.966], [5.251, 8.277, 20.416], [3.019, 4.866, 25.934], [7.906, 6.572, 21.87], [0.248, 6.609, 24.173], [6.713, 8.354, 22.082], [4.066, 8.349, 22.269], [6.597, 6.654, 20.309], [7.833, 9.983, 21.954], [9.303, 8.355, 22.384], [0.25, 3.113, 24.172], [2.969, 10.112, 23.975], [0.175, 3.153, 20.08], [9.635, 4.861, 24.459], [10.082, 0.912, 18.54], [6.083, 3.058, 20.457], [0.71, 4.136, 16.752], [9.296, 6.722, 20.417], [8.27, 1.366, 25.934], [1.721, 10.111, 25.56], [0.092, 8.343, 20.788], [9.445, 1.424, 22.256], [6.434, 8.046, 15.771], [9.635, 1.363, 24.459], [5.827, 1.363, 25.988], [6.971, 6.614, 25.561], [7.739, 2.891, 21.824], [3.02, 8.363, 25.933], [2.724, 6.682, 21.875], [3.019, 1.365, 25.928], [6.864, 4.801, 22.006], [8.267, 4.864, 25.931], [4.385, 4.864, 24.459], [9.361, 4.807, 22.157], [8.27, 8.363, 25.934], [8.219, 10.114, 23.977], [0.108, 5.121, 20.527], [5.499, 3.113, 24.174], [2.97, 6.613, 23.976], [5.828, 8.366, 25.985], [1.892, 3.771, 15.124], [0.246, 10.112, 24.173], [5.361, 5.695, 15.806], [4.387, 1.363, 24.457], [6.973, 10.113, 25.564], [5.499, 6.615, 24.171], [2.921, 4.938, 17.141], [8.352, 0.177, 18.737], [3.54, 3.23, 18.135], [8.21, 6.512, 17.242], [1.741, 7.814, 16.966], [6.3, 6.516, 17.26], [4.283, 9.782, 16.597], [3.977, 3.581, 13.95], [6.11, 0.462, 15.307], [8.969, 2.828, 14.119], [1.803, 2.761, 17.85], [6.659, 0.896, 18.095], [4.089, 6.584, 20.428], [1.334, 6.747, 20.374], [8.354, 1.86, 20.077], [4.473, 10.226, 20.654], [8.641, 1.3, 12.964], [1.308, 7.832, 12.974], [8.133, 9.488, 17.314], [1.588, 1.522, 21.591], [0.063, 5.431, 18.255], [10.499, 8.381, 18.607], [1.323, 10.097, 20.106], [0.454, 5.955, 15.808], [9.293, 9.995, 20.457], [5.778, 8.124, 18.198], [4.632, 3.092, 16.388], [3.678, 4.888, 15.385], [5.648, 5.159, 18.397], [2.092, 2.507, 13.561], [10.057, 7.08, 17.178], [6.2, 9.586, 16.674], [1.873, 9.194, 18.294], [10.447, 1.358, 20.476], [10.14, 8.182, 15.581], [3.355, 1.238, 14.892], [6.904, 9.87, 20.022], [7.164, 2.833, 14.835], [1.665, 3.472, 11.998], [1.406, 7.699, 14.887], [5.401, 2.131, 14.804], [2.847, 6.406, 14.701]]}, "structure_after_r2SCAN": {"cell_angstrom": [10.5, 10.5, 31.0], "elements": "Si O Si O Si O Si Si O O O Si O Si O O O Si O O O O Si O Si O O O O Si O O O O O O Si Si Si Si Si O O O O O Si O O O O O O O O O Si O O O Si Si O O O Si O Si O O Si Si O O Hf Hf O O Hf O Hf O O O O Hf Hf O Hf O Hf O O Hf O O O O O Hf O Hf O O O O Hf O O O O Hf O O Hf O O Hf Hf O O Hf O Hf Hf O Hf O O O Hf O O O Hf O O O O O O Hf Hf O O Ta Ta O O Ta O O O Ta O O O O O O O O O O O O O O O O O Ta O Ta Ta Ta Ta Ta O O O O O Ta Ta O", "tags": "010100001111110111111101100110010010111010000111100000100001010011010010121221122121122112221112211121211111221211112211122212121221221222121222111111111111111111111111111111111111111111", "positions_angstrom": [[3.743, 9.258, 7.109], [4.365, 3.9, 10.946], [0.996, 9.025, 6.267], [3.538, 1.558, 10.273], [5.669, 6.847, 7.275], [3.729, 0.395, 7.322], [1.188, 6.043, 5.948], [9.689, 3.949, 5.717], [8.676, 9.221, 12.602], [1.98, 9.943, 10.228], [8.801, 4.303, 12.873], [10.052, 1.343, 9.588], [1.043, 7.665, 9.998], [1.578, 4.446, 10.59], [6.398, 7.084, 8.7], [7.623, 6.744, 12.871], [5.438, 1.995, 12.749], [7.594, 5.249, 12.241], [0.163, 4.624, 9.816], [1.902, 0.309, 16.876], [6.25, 4.471, 12.644], [2.185, 0.942, 12.379], [3.985, 4.706, 6.069], [7.293, 0.397, 10.902], [2.96, 10.548, 15.659], [5.349, 4.508, 5.144], [6.988, 3.467, 6.977], [8.889, 2.37, 10.048], [2.262, 9.488, 14.667], [10.188, 5.199, 8.382], [9.614, 4.097, 7.344], [9.798, 0.095, 10.65], [8.946, 6.193, 8.667], [3.477, 3.138, 6.308], [1.884, 5.819, 11.399], [4.702, 2.614, 8.39], [5.593, 3.28, 11.771], [8.542, 7.751, 11.977], [3.828, 3.03, 9.684], [4.295, 1.884, 7.005], [7.407, 1.691, 9.924], [2.595, 9.152, 5.96], [4.532, 5.652, 7.32], [8.241, 4.316, 5.011], [0.747, 9.041, 7.878], [2.545, 3.965, 9.363], [0.932, 7.11, 11.503], [7.961, 7.954, 10.478], [9.866, 6.828, 11.782], [8.18, 1.117, 5.973], [0.695, 7.567, 5.601], [9.844, 1.242, 7.982], [0.072, 10.287, 5.779], [0.232, 5.026, 5.13], [1.036, 1.802, 9.966], [2.716, 5.594, 5.544], [6.854, 4.629, 5.826], [5.634, 1.477, 6.193], [7.288, 1.22, 8.384], [6.462, 2.824, 10.494], [9.772, 1.103, 6.331], [8.62, 0.137, 11.813], [5.046, 8.304, 6.772], [3.22, 8.6, 8.502], [7.521, 5.408, 10.627], [7.695, 6.642, 9.567], [6.85, 6.189, 6.336], [1.744, 8.808, 9.14], [0.929, 5.877, 7.559], [10.278, 2.436, 5.533], [2.16, 0.916, 10.776], [7.044, 1.832, 6.888], [6.591, 1.395, 21.779], [2.791, 3.347, 23.696], [5.665, 1.378, 19.673], [1.542, 6.839, 25.283], [5.645, 5.093, 25.707], [4.174, 1.853, 18.437], [2.739, 10.425, 21.532], [0.396, 5.09, 25.709], [1.543, 3.341, 25.283], [9.581, 3.491, 15.742], [8.04, 3.34, 23.697], [3.802, 1.714, 22.082], [3.238, 8.867, 18.961], [9.454, 8.589, 24.179], [6.792, 3.342, 25.283], [3.414, 4.061, 19.766], [2.683, 3.395, 21.621], [0.398, 8.59, 25.703], [4.205, 8.593, 24.178], [5.319, 10.343, 23.893], [3.989, 5.042, 22.068], [5.255, 5.2, 20.317], [1.432, 5.026, 21.64], [0.398, 1.592, 25.706], [8.039, 6.844, 23.696], [1.434, 8.724, 21.89], [0.316, 2.171, 13.914], [5.111, 8.496, 20.128], [2.838, 5.095, 25.655], [7.75, 6.785, 21.584], [0.068, 6.838, 23.893], [6.554, 8.562, 21.789], [3.906, 8.589, 21.979], [6.471, 6.834, 19.997], [7.681, 10.19, 21.67], [9.134, 8.578, 22.108], [0.07, 3.342, 23.893], [2.789, 10.341, 23.695], [0.01, 3.376, 19.78], [9.455, 5.089, 24.18], [9.986, 1.106, 18.264], [6.012, 3.301, 20.158], [0.689, 4.321, 16.566], [9.162, 6.944, 20.154], [8.089, 1.595, 25.654], [1.541, 10.34, 25.28], [-0.046, 8.563, 20.542], [9.298, 1.669, 21.966], [6.341, 8.129, 15.545], [9.455, 1.592, 24.179], [5.647, 1.591, 25.708], [6.791, 6.842, 25.282], [7.614, 3.135, 21.543], [2.84, 8.592, 25.653], [2.576, 6.9, 21.598], [2.839, 1.593, 25.648], [6.691, 5.032, 21.797], [8.086, 5.093, 25.651], [4.205, 5.093, 24.18], [9.179, 4.985, 21.845], [8.09, 8.592, 25.655], [8.039, 10.343, 23.698], [-0.032, 5.341, 20.246], [5.319, 3.342, 23.894], [2.79, 6.842, 23.696], [5.648, 8.594, 25.706], [1.844, 3.938, 14.918], [0.066, 10.34, 23.893], [5.31, 5.827, 15.555], [4.207, 1.592, 24.177], [6.793, 10.342, 25.284], [5.318, 6.844, 23.892], [2.868, 5.165, 16.869], [8.259, 0.355, 18.45], [3.561, 3.521, 17.917], [8.095, 6.622, 17.044], [1.664, 7.968, 16.774], [6.187, 6.623, 17.045], [4.195, 9.883, 16.437], [3.931, 3.65, 13.737], [6.002, 0.521, 15.066], [8.958, 2.856, 14.065], [1.819, 3.007, 17.658], [6.589, 1.064, 17.781], [3.966, 6.795, 20.18], [1.2, 6.98, 20.097], [8.2, 2.044, 19.764], [4.407, 10.469, 20.391], [8.635, 1.304, 12.947], [1.274, 7.993, 12.801], [8.04, 9.602, 17.067], [1.437, 1.741, 21.306], [-0.022, 5.634, 18.028], [10.368, 8.585, 18.347], [1.201, 10.301, 19.857], [0.381, 6.126, 15.595], [9.18, 10.222, 20.2], [5.654, 8.242, 17.943], [4.596, 3.304, 16.147], [3.619, 5.034, 15.114], [5.398, 5.258, 18.14], [2.065, 2.539, 13.477], [9.926, 7.258, 16.948], [6.123, 9.675, 16.431], [1.763, 9.361, 18.083], [10.311, 1.577, 20.193], [10.047, 8.336, 15.356], [3.323, 1.374, 14.787], [6.809, 10.058, 19.721], [7.146, 2.871, 14.756], [1.645, 3.464, 11.892], [1.348, 7.846, 14.709], [5.362, 2.241, 14.647], [2.797, 6.573, 14.467]]}, "run_times": ["melt and quench of 2 cells with the learned potential PET-MAD, 64 runs (186 atoms): 2,757 to 5,511 s each on 4 vCPUs (AMD EPYC, Intel Xeon).", "r²SCAN relaxation, 128 runs (186 atoms): 140 to 1,916 s each on 16 vCPUs (AMD EPYC, Intel Xeon).", "HSE06 single point, 4 runs (186 atoms): 699 to 1,373 s each on 16 vCPUs (AMD EPYC, Intel Xeon)."]}